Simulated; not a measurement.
{"subject": "Diffusion of one In adatom on V(110)", "series": ["Adatoms on V(110), in which the adatom changes", "In adatoms on metals' bcc (110) faces, in which the substrate's metal changes"], "substrate": "The cell has V₆₄ and one adatom, in 10.25 × 10.25 Å at 109°, and is 21.7 Å high. It was cut from the bcc crystal (a = 2.959 Å in PBEsol), with close-packed rows along x, and its lowest 32 atoms are held. The clean slab was relaxed in each semilocal method, also from one random shake, which found nothing lower by over 0.02 eV. No other reconstruction was tried, whatever the real face does.", "method": {"PBEsol": "Plane-wave PAW in the DFT code, with a cutoff of 420 eV (the middle of a smooth one), 3 × 3 k-points centred on Γ, Gaussian smearing of 0.15 eV extrapolated to zero, and a dipole correction. Sites and saddles were run without spin, unless a test of each found a lower magnetic state. Each site and saddle is converged to 0.03 eV/Å on DFT's own forces, and each saddle's DFT curvature along its path is negative or nearly zero, unless a doubt says otherwise. Forces had an SCF tolerance of 1e-6 eV an atom, which is looser than the default. Each energy had the default, and the program's search for lower electronic states. In a magnetic slab that search keeps the order of the slab's moments.", "r²SCAN+rVV10": "Converged in the same way at its own lattice constant (+0.6%), with a cutoff of 450 eV. Its points began at PBEsol's, and it had no search of its own for other sites or paths.", "RPBE": "Converged in the same way at its own lattice constant (+2.1%), with a cutoff of 420 eV. Its points began at PBEsol's, and it had no search of its own for other sites or paths.", "search": "The learned potential PET-OMat-S v1.0.0 and then PET-OMAD-S v1.0.0, corrected to this case's 18 PBEsol points, proposed the structures. From 6 unlike places it found 1 site and traced 2 paths between sites, and 6 exchanges with one surface atom, of which DFT followed the lowest if it came within about 0.6 eV of the hops. Every energy here is DFT's, but which sites a saddle joins, and the stability of each point in other directions, rest on that corrected potential. An exchange that DFT didn't follow can still end far below the adatom's lowest site.", "left_out": "The energies have no zero-point or thermal part, and no spin–orbit coupling. The cell is neutral, and the surface has no defects but those named."}, "known_errors": ["Against 87 measured barriers on flat faces, mostly of metals, r²SCAN+rVV10's median error is 26% (0.08 eV), more often too high than too low, which misses our mark of 20%. Between cases that share an adatom or a substrate and differ by over 0.1 eV, it has the right order in 169 of 186 pairs, with a mean error of 47% of the mean difference. The measurements have errors too, and those of different laboratories sometimes differ severalfold. On the 67 that all three have, the median errors are 25% in r²SCAN+rVV10, 26% in PBEsol and 19% in RPBE.", "Against 26 measured adsorption energies of metal atoms, nearly all on metals, r²SCAN+rVV10's median error is 26% (0.53 eV; always guessing the measured median gives 15%), and it binds too strongly in 21. That misses our mark of 10%.", "A harder search from other starts, begun on another potential, was made for 24 random cases of this sort. It changed none of 31 barriers by over 0.03 eV, and 2 more had a value in only one of the searches. Rearranged structures are only met by chance, and it met one over 0.1 eV below the usual search's lowest in 1 of those cases. In one its lowest site was 1.6 eV (20%) higher.", "In 15 random cases on flat metals, two more layers with a finer k-mesh and more vacuum changed barriers by a mean of 0.01 eV (2% of their mean size) and at most 0.03 eV, and adsorption energies by a mean of 0.04 eV (1% or less of their mean size) and at most 0.14 eV. In 1 case the larger cell gave no barrier. In one more the two cells' lowest sites were unlike structures, 2.8 eV apart.", "In 11 random cases on flat metals, a wider cell changed barriers by a mean of 0.01 eV (3% of their mean size) and at most 0.07 eV, and adsorption energies by a mean of 0.04 eV (1% of their mean size) and at most 0.11 eV. In one more the two cells' lowest sites were unlike structures, 1.1 eV apart."], "meanings": "An adsorption energy is from the clean slab and the free atom, and is negative where the atom binds. A barrier for hopping is the highest saddle on the lowest route that was found from the adatom's lowest site to a copy of it, less that site's energy. A structure counts as rearranged, and not as a site, if an atom of the slab has left its place, or if the adatom lies over 2 Å below where it would touch the slab from above (by covalent radii).", "doubts": ["Some of these results are doubtful; see the notes after them."], "energies_eV": {"barrier for hopping, in the easiest direction": {"PBEsol": 0.026, "r²SCAN+rVV10": 0.017, "RPBE": 0.017}, "adsorption energy": {"PBEsol": -3.145, "r²SCAN+rVV10": -3.112, "RPBE": -2.482}}, "agreement_between_methods": ["The barrier for hopping spans 0.009 eV among these 3 methods, or 45% of their mean size.", "The adsorption energy spans 0.663 eV among these 3 methods, or 23% of their mean size.", "They agree on the sign of each energy that more than one of them gives."], "rates_per_second": {"about": "At 25, 100, 250 and 400 °C, for crossing one copy of that saddle from the site that its barrier counts from, by transition-state theory with no tunnelling or recrossing. Every method takes PBEsol's prefactors, which treat the adatom alone, on a held slab, as a quantum harmonic oscillator. The prefactors haven't been checked against measurements, and an error of 0.1 eV in a barrier changes a rate 49-fold at 25 °C and 5.6-fold at 400 °C.", "hopping, in the easiest direction": {"prefactor": "7.8e11, 7.8e11, 7.8e11, 7.8e11 (from vibrations of 0.7, 1.4 and 3.0 THz at the site, and 1.2 and 3.1 THz across the saddle)", "note": "The barrier is under 3 kT from 25 °C in PBEsol, r²SCAN+rVV10 and RPBE. The motion is then no longer by separate hops, and the rate is only a scale.", "PBEsol": "2.9e11, 3.5e11, 4.4e11, 5.0e11", "r²SCAN+rVV10": "4.1e11, 4.6e11, 5.4e11, 5.9e11", "RPBE": "4.1e11, 4.6e11, 5.4e11, 5.9e11", "fastest_over_slowest": "1.4, 1.3, 1.2, 1.2"}}, "routes_in_PBEsol": {"barrier for hopping, in the easiest direction": "Routes of this height span the whole plane. On the corrected potential one of them has 2 moves, of 2.2 and 0.5 Å, and advances by (0.8, -2.4) Å."}, "sites_and_saddles_in_PBEsol": {"lowest site": {"place": "0.3 Å from a long bridge (the lattice's own site)", "nearest_neighbours_A": "1 V at 2.75, 1 V at 2.76, 1 V at 2.95, 1 V at 3.23", "height_over_the_clean_slab's_outermost_atom_A": 2.28, "most_displaced_atom_of_the_slab": "V, by 0.06 Å", "adatom's_Bader_charge_e": -0.04, "adatom's_Hirshfeld_moment_muB": 0.0, "change_in_the_work_function_eV": -0.32, "atoms_around_the_adatom_A": "In 0.00 0.00 0.00; V 1.07 1.05 -2.31; V -0.64 -1.37 -2.31; V -1.54 1.08 -2.27; V 1.90 -1.35 -2.24; V 0.19 3.46 -2.24; V -3.21 -1.34 -2.24"}, "saddle of the hop": {"energy_over_the_lowest_site_eV": 0.026, "place": "a short bridge", "nearest_neighbours_A": "1 V at 2.71, 1 V at 2.74", "height_over_the_clean_slab's_outermost_atom_A": 2.3, "most_displaced_atom_of_the_slab": "V, by 0.11 Å", "adatom's_Bader_charge_e": -0.02, "adatom's_Hirshfeld_moment_muB": 0.0, "change_in_the_work_function_eV": -0.34, "adatom's_rough_share_of_the_motion_along_the_path": 0.97, "atoms_around_the_adatom_A": "In 0.00 0.00 0.00; V -0.44 1.21 -2.38; V 0.53 -1.29 -2.36; V -2.06 -1.19 -2.22; V 2.15 1.11 -2.22; V -2.98 1.17 -2.25; V 3.06 -1.25 -2.25"}}, "clean_surface": {"work_function_eV": {"PBEsol": 4.88, "r²SCAN+rVV10": 4.93, "RPBE": 4.61}, "top_layer's_d_band_centre_from_the_Fermi_level_eV": {"PBEsol": {"V": 0.76}}, "largest_Hirshfeld_moment_of_an_atom_muB": {"PBEsol": 0.0, "r²SCAN+rVV10": 1.69, "RPBE": 0.61}}, "free_atom": {"moment_muB": {"PBEsol": 1.0, "r²SCAN+rVV10": 1.0, "RPBE": 1.0}}, "notes_on_the_results": {"doubts": ["For the lowest site, the program warned in RPBE that it couldn't confirm the electronic state as the lowest.", "The clean slab is magnetic in r²SCAN+rVV10 (up to 1.69 μB on an atom) and RPBE (up to 0.61 μB on an atom), but not in PBEsol. That magnetism may be an error of the functional, which its values then carry."]}, "run_times": ["r²SCAN+rVV10 relaxation of a bulk metal in the DFT code (1 atoms): 10 s on 8 vCPUs (AMD EPYC).", "r²SCAN+rVV10 relaxation of a clean slab (64 atoms): 3,314 s on 16 vCPUs (AMD EPYC).", "PBEsol relaxation of a bulk metal in the DFT code (1 atoms): 11 s on 8 vCPUs (AMD EPYC).", "PBEsol relaxation of a clean slab, 2 runs (64 atoms): 143 to 254 s each on 16 vCPUs (AMD EPYC).", "search for sites and paths on the learned potential PET-OMat-S v1.0.0 (65 atoms): 163 s on 8 vCPUs (Intel Xeon).", "PBEsol single points that steer the search in the DFT code, 3 runs (65 atoms): 9 to 25 s each on one H100.", "search for sites and paths on the learned potential PET-OMAD-S v1.0.0, corrected to the DFT points so far, 4 runs (65 atoms): 60 to 355 s each on 8 vCPUs (AMD EPYC).", "PBEsol points that settle a minimum, and its search for lower states, in the DFT code (65 atoms): 45 s on one H100.", "PBEsol points that settle a saddle, and its search for lower states, in the DFT code, 2 runs (65 atoms): 32 to 36 s each on one H100.", "PBEsol single point of a clean slab, with the search for lower states, in the DFT code (64 atoms): 211 s on 16 vCPUs (AMD EPYC).", "PBEsol states of a free atom in the DFT code (1 atoms): 49 s on 8 vCPUs (AMD EPYC).", "PBEsol single points for the adatom's vibrations in the DFT code, 2 runs (65 atoms): 18 to 30 s each on one H100.", "r²SCAN+rVV10 single point of a clean slab, with the search for lower states, in the DFT code (64 atoms): 367 s on 16 vCPUs (AMD EPYC).", "r²SCAN+rVV10 states of a free atom in the DFT code (1 atoms): 169 s on 8 vCPUs (AMD EPYC).", "r²SCAN+rVV10 points that settle a minimum, and its search for lower states, in the DFT code (65 atoms): 42 s on one H100.", "r²SCAN+rVV10 points that settle a saddle, and its search for lower states, in the DFT code, 2 runs (65 atoms): 48 to 71 s each on one H100.", "RPBE relaxation of a bulk metal in the DFT code (1 atoms): 10 s on 8 vCPUs (AMD EPYC).", "RPBE relaxation of a clean slab, 2 runs (64 atoms): 353 to 383 s each on 16 vCPUs (AMD EPYC).", "RPBE single point of a clean slab, with the search for lower states, in the DFT code (64 atoms): 347 s on 16 vCPUs (AMD EPYC).", "RPBE states of a free atom in the DFT code (1 atoms): 86 s on 8 vCPUs (AMD EPYC).", "RPBE points that settle a minimum, and its search for lower states, in the DFT code (65 atoms): 65 s on one H100.", "RPBE points that settle a saddle, and its search for lower states, in the DFT code, 2 runs (65 atoms): 65 to 103 s each on one H100."]}